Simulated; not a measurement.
{"formula": "Ba5Se4S", "space_group": "Immm", "property": "point defect", "of": {"defect": "K on Ba's site", "site": ["Ba", "2a", 0, 0, 0]}, "method": {"name": "HSE06 supercell at one k-point, with the atoms held where r²SCAN+rVV10 left them after a search in PBEsol, and corrected for its size", "program": "VASP 6.6.1, with our DFT code for the band gap and the permittivities, and pydefect 0.10.1 for the correction", "known_error": "Only two deep acceptors' levels were checked, which were 0.06 and 0.13 eV deeper than measured; it binds localised holes less deeply than our study in r²SCAN, by up to 2 eV in the widest gaps."}, "notes": ["Only the nearest neighbours are listed, so longer bonds may be left out.", "The remaining notes are on the crystal's structure and ground state.", "The gap in r²SCAN+rVV10 is typically 20 to 30% too narrow, by our tests."], "caution": "Some of these results are doubtful; see the notes after them.", "values": {"host_band_gap_eV": 2.84, "stable_charges": [0, -1], "further_charges_may_be_stable": true, "transition_levels": [{"charges": "0/-1", "above_valence_band_eV": null, "below_conduction_band_eV": null}]}, "structure": {"cell": {"a": 4.64, "b": 6.57, "c": 23.216}, "sites": [["Ba", "2a", 0, 0, 0], ["Ba", "4i", 0, 0, 0.2007], ["Ba", "4i", 0, 0, 0.4036], ["Se", "4j", 0.5, 0, 0.0996], ["Se", "4j", 0.5, 0, 0.3016], ["S", "2d", 0.5, 0, 0.5]], "relaxed_in": "r²SCAN+rVV10", "starting_structure": "a calculated one from the Alexandria database"}, "ground_state": {"method": "r²SCAN+rVV10", "program": "our DFT code", "energy_above_hull_meV_per_atom": 4, "magnetic_order": "none"}, "notes_on_the_results": {"notes": ["Charges from +1 to −1 were calculated, in a supercell of 50 atoms whose images lie 11.4 Å apart. There, at one mean-value k-point, away from Γ, VASP relaxed twelve defect structures with PBEsol, and then, with r²SCAN+rVV10, the best at each charge that the defect held. A relaxation stops, often at its first step in the second functional, once it is predicted to gain under 4 meV more in the first or 8 meV in the second, and that gain is counted. One that runs out of steps may have up to 50 meV left. The size correction (after Kumagai and Oba) uses a static permittivity of 12.1 to 12.5 by axis. Of three sites it is on the one that is lowest at a charge of −1, by 0.07 and 0.07 eV in PBEsol. Its other charges were started only there, and on another site its levels may differ.", "VASP then ran HSE06 on two of the defect's structures and on the perfect cell, with the atoms held. Those are the states that were stable in r²SCAN or might become so, and the hybrid hasn't tested any other charge. The valence-band top is the perfect cell's highest level, moved by r²SCAN's step from its k-point to the true top, and the gap of 2.8 eV is HSE06's by our DFT code.", "As the Fermi level rises through the gap, the defect's charge goes from 0 to −1. (0/−1) isn't settled: at a charge of 0, the study in r²SCAN, with self-interaction taken out, traps its hole, and the hybrid binds it less than that study does, and by under 0.6 eV if at all, on a structure from that study. It isn't known whether the defect can turn positive.", "Counting from the valence-band top, the study from r²SCAN+rVV10's energies, in the same gap, has (0/−1) at 0.34 eV. That study's energy at a charge of 0 isn't plain r²SCAN's, whose self-interaction tends to spread a carrier. The trapped hole's energy is taken from its orbital, as calculated in the same structure without that carrier.", "At a charge of −1, it has 4 Se at 3.32 Å and 2 S at 3.42 Å, where Ba had 4 Se at 3.28 Å and 2 S at 3.28 Å.", "With self-interaction taken out, the study in r²SCAN traps a hole 0.34 eV from the valence-band top, at a charge of 0. Methods can differ by half an eV or more on such a carrier, even on one structure.", "These further numbers aren't settled. A state at a charge of 0 isn't counted, since a carrier is bound less than in r²SCAN with its self-interaction taken out. If it is counted, then by HSE06's own states, at 0 and −1, (0/−1) lies 0.05 eV above the valence-band top. The energy of so spread a hole depends on the cell. At its one k-point, the perfect crystal's highest filled level lies 0.14 eV below the valence-band top, and the hole gains up to 0.07 eV by exchange with itself.", "No starting structure put a second hole into the first one's distortion, so a state with two may lie lower than any here, which would deepen its level or add one.", "HSE06 often makes so wide a gap too narrow, by a few tenths of an eV or, in the widest, by over 2 eV, so levels may lie further from one edge or both than is given, and one just inside the true gap may be missed."]}, "run_times": {"this_property": ["Our DFT code, r²SCAN single point, 2 runs (10 atoms): 9 s (25 k-points) and 16 s (120 k-points) on 4 vCPUs (AMD EPYC).", "Our DFT code, r²SCAN single point with band energies, 2 runs (10 atoms, 25 k-points): 10 s (bands at 13 k-points) and 20 s (bands at 59 k-points) on 4 vCPUs (AMD EPYC).", "Our DFT code, HSE06 single point with band energies (10 atoms, 25 k-points, bands at 4 k-points): 1.9 min on 16 vCPUs (Intel Xeon).", "Our DFT code, r²SCAN single point with band energies (10 atoms, 64 k-points, bands at 4 k-points): 31 s on 4 vCPUs (Intel Xeon).", "Our DFT code, r²SCAN DFPT Γ-point phonons, permittivity and Born charges with their ground state (10 atoms, 40 k-points, further k-points of its own for the field's response): 61 s on 16 vCPUs (Intel Xeon).", "pydefect, finite-size charge corrections, 18 runs: 1 to 4 s each on 4 vCPUs, summing to 40 s.", "Its runs, timed or not, include those on the perfect crystal, and the semilocal search for the defect's structures."]}}